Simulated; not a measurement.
{"formula": "La5MnPb3", "space_group": "Pbcm", "property": "Bader charges", "method": {"name": "r²SCAN, with Bader's analysis of the density", "program": "our DFT code", "known_error": "In our tests on over 100 crystals, our DFT code's and VASP's mean charges of an element differed by 0.01 e in the median, and by about 0.3 e at most, in perchlorates, where our DFT code's match a calculation with all the electrons."}, "notes": ["Sites are numbered by element in the order of the structure's list, and are given only where an element's atoms differ by 0.05 e or more.", "A Bader charge is not an oxidation state: in a salt it's usually smaller, and in an alloy it also counts how the atoms share the space.", "Our own script averages the atoms' charges, and gives any maximum of the density on a bond between two like atoms of a non-metal or metalloid to those atoms.", "Electrons between the atoms, as in an electride, count as an atom's unless the density has a maximum there.", "The values leave out spin–orbit coupling.", "The remaining notes are on the crystal's structure and ground state.", "r²SCAN can give a metal moments that are too large, or that the real one lacks, and can choose the wrong order."], "values": {"mean_charges_e": {"La": 1.15, "Mn": -0.59, "Pb": -1.71}, "charges_of_unlike_sites_e": {"La1": 1.11, "La2": 0.95, "La3": 1.32, "La4": 1.23, "La5": 1.13, "Pb1": -1.77, "Pb2": -1.71, "Pb3": -1.66}, "mean_basin_volumes_Å3": {"La": 27.2, "Mn": 27.5, "Pb": 42.6}}, "structure": {"cell": {"a": 17.044, "b": 9.822, "c": 6.957}, "sites": [["La", "4c", 0.0836, 0.25, 0], ["La", "4c", 0.4117, 0.25, 0], ["La", "4d", 0.1265, 0.6354, 0.25], ["La", "4d", 0.2414, 0.018, 0.25], ["La", "4d", 0.4045, 0.5872, 0.25], ["Mn", "4c", 0.7146, 0.25, 0], ["Pb", "4d", 0.0509, 0.947, 0.25], ["Pb", "4d", 0.2495, 0.3758, 0.25], ["Pb", "4d", 0.4256, 0.9212, 0.25]], "relaxed_in": "r²SCAN", "starting_structure": "a calculated one from the Materials Project"}, "ground_state": {"method": "r²SCAN", "program": "our DFT code", "energy_above_hull_meV_per_atom": 89, "magnetic_order": "ferromagnetic"}, "notes_on_the_results": {"notes": ["The remaining notes are on the crystal's structure and ground state.", "The crystal's relaxation began in space group P6_3/mcm with 18 atoms in the primitive cell, and didn't keep that symmetry."]}, "run_times": {"this_property": ["Our DFT code, r²SCAN single point with Bader charges (72 atoms, 40 k-points, spin-polarised): 14 min on 32 vCPUs (AMD EPYC)."]}}